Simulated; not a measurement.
{"formula": "MnWO4", "space_group": "P2_1/c", "property": "effective masses", "method": {"name": "r²SCAN+U without spin–orbit coupling or phonons, as the bare bands' conductivity masses, averaged over each edge's carriers at 300 K", "program": "The DFT code and BoltzTraP2 26.3.1"}, "notes": ["A carrier's mass is the harmonic mean over directions.", "The distance to the next band is the least at one k-point, among the states within 0.1 eV of the edge.", "The moments are held in their order, which a real crystal may have lost at 300 K. Another order, even of nearly the same energy, can halve or double a heavy mass.", "These masses can depend strongly on the U, and with the same U two codes differed by a quarter in one of our tests. Real carriers in such a crystal may hop as small polarons, which are left out.", "The remaining notes are on the crystal's structure and ground state.", "In our tests on oxides of divalent Mn or Ni, the gap in r²SCAN with a U was mostly too narrow, by up to 1.8 eV.", "r²SCAN+U can choose the wrong magnetic order, or give one to a crystal that really has none."], "caution": "Some of these results are doubtful; see the notes after them.", "values": {"electron_mass_mₑ": 0.59, "electron_masses_by_direction_mₑ": {"along c": 0.32, "along b": 0.54, "normal to the bc plane": 6.9}, "electron_density_of_states_mass_mₑ": 0.95, "effective_density_of_conduction_states_at_300_K_per_cm3": 2.3e+19, "distance_to_the_next_conduction_band_of_its_spin_eV": 0.0, "hole_mass_mₑ": 3.6, "hole_masses_by_direction_mₑ": {"at 11° from the normal to the bc plane": 1.7, "along b": 8.0, "at 11° from c": 9.1}, "hole_density_of_states_mass_mₑ": 6.2, "effective_density_of_valence_states_at_300_K_per_cm3": 3.9e+20, "distance_to_the_next_valence_band_of_its_spin_eV": 0.0}, "structure": {"cell": {"a": 5.669, "b": 4.76, "c": 5.571, "beta": 111.44}, "sites": [["Mn", "2a", 0, 0, 0], ["W", "2d", 0.5, 0, 0.5], ["O", "4e", 0.1851, 0.1755, 0.3834], ["O", "4e", 0.3751, 0.7234, 0.6866]], "relaxed_in": "r²SCAN+U (U = 1.7 eV on Mn and 3 eV on W)", "starting_structure": "a calculated one from the Alexandria database"}, "ground_state": {"method": "r²SCAN+U", "program": "dft", "energy_above_hull_meV_per_atom": 95, "magnetic_order": "antiferromagnetic", "kind_of_order_is_decided_in_this_method": false}, "notes_on_the_results": {"notes": ["The gap of these bands, 0.42 eV, is well under HSE06's, 0.84, but HSE06 can overstate the gaps of such compounds, so either may be the nearer.", "The real crystal may be a metal, without these band edges.", "The magnetic cell is twice as large as the crystal's primitive cell. That folds the bands, so the next band can be the same one, brought from another wavevector.", "The remaining notes are on the crystal's structure and ground state.", "The crystal lies 95 meV per atom above another structure of this formula, a measured one (COD 9013908) in space group P2/c.", "The magnetic order is undecided, since the lowest states are too close to rank with confidence.", "The gap depends on the order: in r²SCAN+U and on the same k-points, another state, with a net moment of 5.0 μB per formula unit, has no gap."], "on_the_method": {"known_error": "We have no test on magnets or on bands as narrow as its holes', whose masses depend strongly on the functional and the U, and whose real carriers often hop as small polarons."}}, "run_times": {"this_property": ["r²SCAN+U single point with band energies, 7 runs (24 atoms, 336 k-points, spin-polarised): from 39 s (bands at 1 k-point) to 92 s (bands at 320 k-points) on 16 vCPUs (AMD EPYC), summing to 7.3 min.", "BoltzTraP2, band interpolation and Boltzmann transport (24 atoms, 10 bands, 668 irreducible k-points): 32 s on 4 vCPUs (AMD EPYC).", "Together these used 2.0 vCPU-hours."]}}